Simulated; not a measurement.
{"formula": "K2P3", "space_group": "Fmmm", "property": "band gap under pressure", "method": {"name": "r²SCAN+rVV10, from cells of slightly less and more volume with the shape and atoms relaxed, at 0 K", "program": "dft", "known_error": "In our tests of r²SCAN on nine mostly stiff crystals without moments, the gap's dE/d ln V was on average 1.0 eV from the measured one and its dE/dP 7 meV per GPa, though a soft crystal's error per GPa can be many times that."}, "caution": "Some of these results are doubtful; see the notes after them.", "values": {"gap_slope_with_pressure_meV_per_GPa": -26.2, "gap_slope_with_log_volume_eV": 0.55, "least_direct_gap_slope_with_log_volume_eV": 0.55, "hydrostatic_bulk_modulus_GPa": 20.9}, "structure": {"cell": {"a": 8.528, "b": 9.277, "c": 14.135}, "sites": [["K", "8f", 0.25, 0.25, 0.25], ["K", "8h", 0, 0.2275, 0], ["P", "8i", 0, 0, 0.3466], ["P", "16n", 0.2184, 0, 0.4238]], "relaxed_in": "r²SCAN+rVV10", "starting_structure": "a calculated one from the Materials Project"}, "ground_state": {"method": "r²SCAN+rVV10", "program": "dft", "energy_above_hull_meV_per_atom": 0, "band_gap_eV": 0.87, "magnetic_order": "none"}, "notes_on_the_results": {"notes": ["With 2% less and more volume (steps of 0.02 in ln V), and the shape and atoms relaxed, the pressure changes by +0.44 and −0.40 GPa, which is a bulk modulus of 20.9 GPa. Each 1% of volume changes a by 0.37%, b by 0.22% and c by 0.41%.", "The r²SCAN+rVV10 gap changes by −12 meV when squeezed and by +10 meV when stretched, so dE/d ln V is 0.55 eV and dE/dP is −26.2 meV per GPa.", "The gap stays direct, so the least direct gap has nearly the same slope.", "A slope of under 1 eV in the volume is within the method's error, so even its sign is unsure.", "The remaining notes are on the crystal's structure and ground state.", "At its size, the gap in r²SCAN+rVV10 is typically 20 to 40% too narrow, by our tests, and can be under half the real one."]}, "run_times": {"this_property": ["r²SCAN+rVV10 relaxation in a fixed cell, 6 runs (10 atoms, 147 k-points): from 7 s (2 steps) to 21 s (4 steps) on 16 vCPUs (AMD EPYC), summing to 65 s.", "r²SCAN+rVV10 single point with band energies, 3 runs (10 atoms, bands at 42 k-points): from 5 s (96 k-points) to 8 s (75 k-points) on 16 vCPUs (AMD EPYC), summing to 19 s.", "Together these used 22 vCPU-minutes."]}}